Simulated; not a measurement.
{"formula": "LaPtCrO6", "space_group": "P-31c", "property": "phonon spectrum", "method": {"name": "harmonic phonons by finite displacements in r²SCAN", "program": "Our DFT code for the forces and phonopy 4.13 for the interpolation, with our own scripts for the force constants and sums", "known_error": "In our tests of r²SCAN, 11 of 136 crystals with a measured structure had an imaginary mode, and in 7 crystals whose lowest mode was at 20i to 73i cm⁻¹, VASP's lay within 9 cm⁻¹ of it."}, "notes": ["The force constants are from frozen waves at 4 distinct wavevectors, on a superlattice that is at least 10 Å across.", "The zone's boundary is listed only where a wave doubles the cell.", "The dispersion's lines are in the reciprocal axes of the conventional cell, and run from Γ up to the wave that doubles the primitive cell. A point with * is interpolated, which is least sure for the lowest branches, and can make a real mode imaginary. Without the LO–TO splitting, its longitudinal modes may be too low at ζ = 0, and any interpolated point is less sure.", "A negative frequency is an imaginary one.", "The values leave out spin–orbit coupling.", "The remaining notes are on the crystal's structure and ground state.", "The ground state's two gaps alone don't show whether spin–orbit coupling has inverted the bands.", "With spin–orbit coupling a gap in r²SCAN is usually too narrow, unless the bands are inverted, so it needn't be nearer the real one than the gap without.", "r²SCAN can choose the wrong magnetic order, or give one to a crystal that really has none."], "caution": "Some of these results are doubtful; see the notes after them.", "values": {"has_imaginary_modes": true, "most_imaginary_frequency_cm-1": -26, "most_imaginary_at": "M", "highest_frequency_cm-1": 684, "optical_frequencies_at_gamma_cm-1": [69, 69, 81, 81, 100, 104, 104, 107, 171, 194, 194, 202, 216, 222, 222, 264, 292, 292, 293, 312, 317, 317, 334, 334, 340, 340, 342, 400, 400, 432, 432, 461, 488, 488, 510, 510, 521, 554, 554, 564, 564, 575, 576, 578, 593, 593, 598, 598, 648, 676, 676], "frequencies_at_zone_boundary_cm-1": {"M": [-26, 50, 61, 77, 80, 90, 101, 106, 106, 107, 134, 139, 165, 167, 186, 197, 210, 221, 241, 262, 270, 281, 289, 295, 299, 306, 345, 357, 362, 364, 408, 420, 430, 440, 481, 487, 496, 541, 541, 542, 555, 558, 564, 570, 572, 572, 589, 594, 597, 604, 611, 613, 632, 653], "A": [42, 42, 42, 42, 74, 74, 96, 96, 96, 96, 161, 161, 207, 207, 207, 207, 212, 212, 283, 283, 305, 305, 305, 305, 331, 331, 337, 337, 337, 337, 414, 414, 414, 414, 501, 501, 501, 501, 521, 521, 559, 559, 559, 559, 576, 576, 595, 595, 595, 595, 649, 649, 676, 676], "L": [43, 43, 74, 74, 78, 78, 101, 101, 107, 107, 132, 132, 167, 167, 192, 192, 219, 219, 251, 251, 277, 277, 289, 289, 302, 302, 353, 353, 364, 364, 412, 412, 439, 439, 481, 481, 509, 509, 542, 542, 559, 559, 571, 571, 573, 573, 593, 593, 601, 601, 613, 613, 642, 642]}, "dispersion_cm-1": {"(ζ, 0, 0)": {"ζ = 0": [0, 0, 0, 69, 69, 81, 81, 100, 104, 104, 107, 171, 194, 194, 202, 216, 222, 222, 264, 292, 292, 293, 312, 317, 317, 334, 334, 340, 340, 342, 400, 400, 432, 432, 461, 488, 488, 510, 510, 521, 554, 554, 564, 564, 575, 577, 578, 593, 593, 598, 598, 648, 675, 676], "ζ = 1/4*": [22, 45, 60, 78, 80, 91, 92, 103, 107, 109, 122, 155, 170, 178, 189, 202, 208, 220, 264, 277, 283, 291, 301, 304, 305, 314, 338, 350, 354, 358, 411, 420, 421, 433, 468, 485, 502, 509, 526, 526, 551, 558, 558, 570, 576, 586, 587, 596, 600, 604, 604, 627, 648, 665], "ζ = 1/2": [-26, 50, 61, 77, 80, 90, 101, 106, 106, 107, 134, 139, 165, 167, 186, 197, 210, 221, 241, 262, 270, 281, 289, 295, 299, 306, 345, 357, 362, 364, 408, 420, 430, 440, 481, 487, 496, 541, 541, 542, 555, 558, 564, 570, 572, 572, 589, 594, 597, 604, 611, 613, 632, 653]}, "(ζ, ζ, 0)": {"ζ = 0": [0, 0, 0, 69, 69, 81, 81, 100, 104, 104, 107, 171, 194, 194, 202, 216, 222, 222, 264, 292, 292, 293, 312, 317, 317, 334, 334, 340, 340, 342, 400, 400, 432, 432, 461, 488, 488, 510, 510, 521, 554, 554, 564, 564, 575, 577, 578, 593, 593, 598, 598, 648, 675, 676], "ζ = 1/3*": [68, 68, 73, 73, 79, 99, 99, 104, 107, 115, 118, 118, 175, 177, 181, 181, 201, 201, 265, 265, 280, 280, 291, 297, 297, 306, 332, 332, 369, 375, 425, 427, 427, 427, 477, 477, 490, 540, 541, 541, 558, 558, 562, 568, 568, 576, 576, 596, 596, 596, 623, 623, 647, 647], "ζ = 1/2": [-26, 50, 61, 77, 80, 90, 101, 106, 106, 107, 134, 139, 165, 167, 186, 197, 210, 221, 241, 262, 270, 281, 289, 295, 299, 306, 345, 357, 362, 364, 408, 420, 430, 440, 481, 487, 496, 541, 541, 542, 555, 558, 564, 570, 572, 572, 589, 594, 597, 604, 611, 613, 632, 653]}, "(0, 0, ζ)": {"ζ = 0": [0, 0, 0, 69, 69, 81, 81, 100, 104, 104, 107, 171, 194, 194, 202, 216, 222, 222, 264, 292, 292, 293, 312, 317, 317, 334, 334, 340, 340, 342, 400, 400, 432, 432, 461, 488, 488, 510, 510, 521, 554, 554, 564, 564, 575, 577, 578, 593, 593, 598, 598, 648, 675, 676], "ζ = 1/4*": [22, 22, 45, 59, 59, 88, 88, 94, 102, 102, 132, 172, 198, 198, 207, 215, 218, 218, 273, 289, 296, 296, 313, 313, 320, 335, 335, 339, 339, 339, 404, 404, 426, 426, 492, 492, 493, 508, 508, 523, 556, 556, 563, 563, 574, 576, 594, 594, 597, 597, 597, 651, 678, 684], "ζ = 1/2": [42, 42, 42, 42, 74, 74, 96, 96, 96, 96, 161, 161, 207, 207, 207, 207, 212, 212, 283, 283, 305, 305, 305, 305, 331, 331, 337, 337, 337, 337, 414, 414, 414, 414, 501, 501, 501, 501, 521, 521, 559, 559, 559, 559, 576, 576, 595, 595, 595, 595, 649, 649, 676, 676]}}, "density_of_states": {"bin_width_cm-1": 40, "percent_of_modes": [1, 7, 10, 4, 6, 5, 5, 10, 5, 3, 7, 2, 5, 8, 13, 6, 3, 0], "percent_imaginary": 0.1}, "mean_frequency_cm-1": null, "zero_point_energy_meV_per_atom": null, "vibrational_entropy_J_per_K_mol_atoms": null, "isochoric_heat_capacity_J_per_K_mol_atoms": null}, "structure": {"cell": {"a": 5.136, "c": 10.213}, "sites": [["La", "2b", 0, 0, 0], ["Pt", "2c", "1/3", "2/3", 0.25], ["Cr", "2d", "2/3", "1/3", 0.25], ["O", "12i", 0.0152, 0.3847, 0.6461]], "relaxed_in": "r²SCAN", "starting_structure": "a calculated one from the Open Quantum Materials Database"}, "ground_state": {"method": "r²SCAN", "program": "our DFT code", "energy_above_hull_meV_per_atom": 104, "magnetic_order": "antiferromagnetic", "kind_of_order_is_decided_in_this_method": false}, "notes_on_the_results": {"notes": ["No Born charges could be had, so the LO–TO splitting is left out near Γ, and the top of each band of modes may be too low. So may the highest frequency, and any gap between the bands may be too wide or not be real.", "There are imaginary modes at 1 of the 4 wavevectors that were calculated. The lowest calculated mode is 26i cm⁻¹ at M. It has 52% of its kinetic energy on La, 22% on Pt, 15% on O and 12% on Cr, and moves the atoms mostly perpendicular to c. La moves furthest. So the crystal would distort at 0 K, unless zero-point motion prevents it. Heat can make such a structure stable, which harmonic phonons can't show.", "The sums over the modes don't count as values, since they need every mode to be real. With every imaginary mode taken as a real one of the same size, the sums over the zone give a mean frequency of 352 cm⁻¹, a zero-point energy of 65.5 meV per atom, and at 298 K an entropy of 20.7 and a heat capacity of 19.1 J/(K·mol of atoms). The lowest gap in the spectrum runs from 223 to 241 cm⁻¹.", "The forces are those of its calculated antiferromagnetic order at 0 K.", "The remaining notes are on the crystal's structure and ground state.", "The magnetic order is undecided, since the lowest states are too close to rank with confidence.", "The gap depends on the order: in r²SCAN and on the same k-points, another state, with a net moment of 1.0 μB per formula unit, has a gap that is 0.22 eV narrower.", "Without a U, the gap in r²SCAN of a compound with moments on an open d shell can be several times too narrow."]}, "run_times": {"this_property": ["Our DFT code, r²SCAN single point, 48 runs (spin-polarised): from 23 s (18 atoms, 256 k-points) to 4.7 min (36 atoms, 128 k-points) on 16 vCPUs (AMD EPYC), summing to 94 min.", "Our DFT code, PBEsol+U single point, 13 runs (18 atoms, spin-polarised): from 9 s (32 k-points, light settings) to 43 s (256 k-points) on 4 vCPUs (AMD EPYC), summing to 5.0 min.", "Our DFT code, PBEsol+U search for the lowest filling of the orbitals, 2 runs (18 atoms, 12 k-points, spin-polarised, light settings): 10 s to 1.9 min each on 4 vCPUs (AMD EPYC).", "Our DFT code, PBEsol+U relaxation, 2 runs (18 atoms, spin-polarised): 14 s (108 k-points, 5 steps) and 17 s (256 k-points, 2 steps) on 16 vCPUs (AMD EPYC).", "Our DFT code, PBEsol+U single point with band energies, 4 runs (18 atoms, 256 k-points, spin-polarised): from 20 s (bands at 21 k-points) to 58 s (bands at 397 k-points) on 16 vCPUs (AMD EPYC), summing to 2.1 min.", "phonopy, phonon spectrum and thermal properties from given force constants (18 atoms): 2 s on 4 vCPUs (AMD EPYC).", "phonopy, phonon density of states from given force constants (18 atoms): 2 s on 4 vCPUs (AMD EPYC).", "phonopy, phonon dispersion from given force constants (18 atoms): 2 s on 4 vCPUs (AMD EPYC).", "Together these used 26 vCPU-hours."]}}